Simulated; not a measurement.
{"formula": "Ba3SiO5", "space_group": "I4/mcm", "property": "surface energy and band edges", "of": {"face": "(1 0 0)", "termination": "Ba, with 2 O at 0.40 Å beneath it as cut"}, "method": {"name": "r²SCAN on a slab, with HSE06 for the band edges that are marked so", "program": "dft", "known_error": "In our tests on ten faces, ionisation energies were on average 0.4 eV off in HSE06 and 0.8 in r²SCAN, and up to 1.1 and 1.7 too low (MgO), and seven faces' affinities 0.3 and 0.4 eV off on average, and up to 0.9 and 1.2; the surface energy is untested."}, "notes": ["The cut breaks 24.3 Ba–O (2.67 to 3.04 Å) bonds per nm², for the two new faces together.", "The slab is bare and stoichiometric. A learned potential (PET-OMat) chose its cut and starting positions, from which r²SCAN relaxed it, with its middle held. A reconstruction may have been missed.", "The remaining notes are on the crystal's structure and ground state.", "The gap in r²SCAN is typically 20 to 30% too narrow, by our tests."], "structure": {"cell": {"a": 7.299, "c": 11.274}, "sites": [["Ba", "4a", 0, 0, 0.25], ["Ba", "8h", 0.1825, 0.6825, 0], ["Si", "4b", 0, 0.5, 0.25], ["O", "4c", 0, 0, 0], ["O", "16l", 0.1272, 0.6272, 0.3373]], "relaxed_in": "r²SCAN", "starting_structure": "a measured one from the Crystallography Open Database", "slab": {"atoms": 90, "thickness_A": 18.2, "surface_cell": {"a": 7.3, "b": 11.27, "gamma": 90.0}}}, "values": {"surface_energy_J_per_m2": 0.78, "ionisation_energy_eV": 3.36, "electron_affinity_eV": -0.65, "ionisation_energy_hse06_eV": 4.02, "electron_affinity_hse06_eV": -0.99, "tensile_surface_stress_averaged_over_directions_N_per_m": 0.5, "outer_atoms_move_out_from_slab_middle_A": {"Ba": -0.17}}, "ground_state": {"method": "r²SCAN", "program": "dft", "energy_above_hull_meV_per_atom": 0, "magnetic_order": "none"}, "notes_on_the_results": {"notes": ["The slab's lowest empty level lies 1.1 eV below the crystal's conduction band. It isn't counted as a state of the face, since it is bound by under 0.7 eV, if at all, and so probably spreads into the vacuum."]}, "run_times": {"this_property": ["The learned potential PET-OMat, first guess at the structure, which DFT may not use (18 atoms): 8 s on 4 vCPUs (Intel Xeon).", "The learned potential PET-OMat, screening and relaxations of candidate slabs, 3 runs (at most 128 atoms): from 1.9 min (1 face) to 9.5 min (12 faces) on 16 vCPUs, summing to 14 min.", "r²SCAN relaxation in a fixed cell, 6 runs (6 k-points, cell with vacuum): from 91 s (54 atoms, 6 steps) to 10 min (90 atoms, 9 steps) on 16 vCPUs (AMD EPYC), summing to 31 min.", "r²SCAN single point, 9 runs: from 7 s (36 atoms, 24 k-points) to 71 s (108 atoms, 6 k-points, cell with vacuum) on 16 vCPUs, summing to 5.9 min.", "r²SCAN single point, 3 runs: from 14 s (18 atoms, 42 k-points) to 36 s (54 atoms, 4 k-points, cell with vacuum) on 4 vCPUs, summing to 72 s.", "r²SCAN single point with band energies, 3 runs (6 k-points, cell with vacuum): from 2.2 min (90 atoms, bands at 17 k-points) to 5.2 min (108 atoms, bands at 17 k-points) on 16 vCPUs (AMD EPYC), summing to 9.7 min.", "r²SCAN single point with band energies, 2 runs (18 atoms, bands at 1 k-point): 3 s (16 k-points) and 3 s (3×3×3 k-mesh) on 4 vCPUs (AMD EPYC).", "HSE06 single point with band energies (18 atoms, 16 k-points, bands at 1 k-point): 29 s on 16 vCPUs (Intel Xeon).", "HSE06 single point, 2 runs (54 atoms, 4 k-points, cell with vacuum): 11 min to 1.8 h each on 16 vCPUs.", "HSE06 single point (72 atoms, 2 k-points, cell with vacuum): 24 min on 32 vCPUs (Intel Xeon).", "Together these used 60 vCPU-hours.", "These runs were for 3 cuts of its faces together."]}}